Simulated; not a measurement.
{"formula": "NaCaTiCl6", "space_group": "C2/c", "property": "band gap", "method": {"name": "HSE06, without phonons or spin–orbit coupling", "program": "dft", "known_error": "In our tests on 44 magnetic insulators of 3d metals, HSE06 missed the measured gap, mostly an edge of absorption, by 0.7 eV on average, and was usually too wide."}, "notes": ["Excitations within a partly filled d shell can absorb light far below this gap.", "Coordinates of k are in the reciprocal axes of the conventional cell.", "The remaining notes are on the crystal's structure and ground state.", "The crystal's structure is within 0.1 Å of space group P-31c.", "r²SCAN+U+rVV10 can choose the wrong magnetic order, or give one to a crystal that really has none.", "A U can give moments to a compound with one d electron that really has none, as it does the metal SrVO₃, and VO₂, whose ions really pair.", "With a U, an order of the d orbitals can distort a crystal far more than it really does."], "caution": "The crystal's structure or ground state is in some doubt; see the notes after the results.", "values": {"band_gap_eV": 2.72, "gap_type": "direct", "valence_top_at": "zone-boundary point k = (0, 1, 0)", "conduction_bottom_at": "zone-boundary point k = (0, 1, 0)", "least_direct_gap_eV": 2.72, "sizes_of_the_largest_moments_within_atomic_spheres_μB": {"Ti": 0.83}}, "structure": {"cell": {"a": 6.657, "b": 11.451, "c": 11.809, "beta": 90.09}, "sites": [["Na", "4a", 0, 0, 0], ["Ca", "4e", 0, 0.3326, 0.25], ["Ti", "4e", 0, 0.6669, 0.25], ["Cl", "8f", 0.1471, 0.4839, 0.8704], ["Cl", "8f", 0.1531, 0.1853, 0.8703], ["Cl", "8f", 0.1984, 0.1678, 0.3699]], "relaxed_in": "r²SCAN+U+rVV10 (U = 1.4 eV on Ti)", "starting_structure": "a calculated one from the Alexandria database"}, "ground_state": {"method": "r²SCAN+U+rVV10", "program": "dft", "energy_above_hull_meV_per_atom": 6, "band_gap_eV": 1.73, "magnetic_order": "ferromagnetic", "kind_of_order_is_decided_in_this_method": false}, "notes_on_the_results": {"notes": ["Both edges belong to the majority spin.", "The remaining notes are on the crystal's structure and ground state.", "The crystal's relaxation began in space group P-31c with 18 atoms in the primitive cell, and didn't keep that symmetry.", "The magnetic order is undecided, since the lowest states are too close to rank with confidence."]}, "run_times": {"this_property": ["HSE06 single point with band energies (18 atoms, 24 k-points, bands at 2 k-points, spin-polarised): 55 s on 16 vCPUs (Intel Xeon)."]}}